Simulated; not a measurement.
{"material": "amorphous Si₅₉Al₃₀Zr₁₁ oxide", "nominal_atomic_percent": {"Al": 10.53, "O": 64.91, "Si": 20.7, "Zr": 3.86}, "how_its_cells_were_made": "The learned potential PET-MAD-S 1.6 cooled 6 melts of about 99 atoms (starting temperature 3700 to 4400 K) at 80 to 98 K/ps, with its pressure corrected to DFT's, to 45% of their starting temperature, and then to 300 K in a few ps. VASP, in r²SCAN+rVV10 without spin, then relaxed each glass's atoms and volume at 0 K. Springs kept the hot anions from pairing. So fast a quench leaves more disorder than a real glass has, and the composition may really crystallise or unmix.", "cell": "Number 4 of 6. One cell's values scatter about the glass's.", "atoms_in_the_cell": {"Al": 12, "O": 66, "Si": 21, "Zr": 3}, "structure": {"method": "A learned potential's quench, last relaxed in r²SCAN+rVV10 by our DFT code.", "cubic_cell_side_angstrom": 10.786, "positions_angstrom": {"Al": [[6.31, 4.3, 0.96], [0.56, 4.25, 10.08], [4.76, 9.96, 7.15], [1.27, 3.18, 7.59], [2.68, 9.73, 5.05], [10.46, 6.41, 4.34], [1.71, 0.26, 2.21], [9.67, 0.55, 3.6], [0.93, 1.1, 9.79], [8.63, 1.09, 9.5], [2.49, 4.88, 5.45], [6.29, 5.28, 3.99]], "O": [[0.23, 2.4, 6.53], [9.31, 6.75, 9.66], [9.87, 6.84, 7.31], [5.41, 0.29, 3.41], [4.09, 2.42, 4.23], [4.77, 4.99, 3.23], [1.57, 8.65, 9.37], [8.31, 2.59, 6.51], [9.39, 5.7, 1.26], [4.67, 5.46, 8.42], [9.72, 9.5, 3.25], [1.86, 10.55, 3.86], [7.63, 2.5, 9.4], [7.94, 7.58, 2.91], [9.61, 5.01, 3.78], [1.03, 0.16, 8.36], [8.26, 4.88, 8.01], [4.8, 8.33, 6.61], [1.34, 2.73, 9.27], [3.55, 7.39, 9.97], [5.56, 2.75, 1.05], [9.68, 0.63, 5.29], [1.01, 9.58, 1.53], [0.76, 3.33, 0.86], [8.07, 0.95, 3.01], [4.01, 3.07, 9.3], [4.89, 0.37, 10.44], [2.8, 1.68, 2.19], [1.82, 9.18, 6.46], [1.83, 6.76, 7.83], [1.39, 5.84, 10.27], [10.11, 1.31, 10.68], [6.19, 1.5, 5.55], [9.64, 3.97, 10.02], [7.08, 4.87, 10.27], [0.45, 4.67, 8.03], [3.65, 6.1, 5.58], [3.43, 9.96, 8.34], [6.05, 6.82, 4.8], [5.63, 3.32, 7.22], [9.35, 7.58, 5.04], [3.76, 8.36, 4.24], [7.13, 7.17, 8.34], [7.39, 9.61, 4.41], [2.09, 3.92, 4.06], [0.85, 5.79, 5.64], [5.4, 7.63, 2.26], [3.07, 6.73, 2.16], [2.9, 3.85, 6.98], [4.99, 5.51, 0.65], [9.09, 3.14, 1.85], [3.19, 3.95, 1.7], [6.81, 4.06, 5.02], [3.56, 9.36, 1.7], [7.64, 10.62, 10.16], [5.5, 8.86, 10.02], [6.88, 9.72, 1.81], [4.06, 0.03, 5.68], [6.04, 10.61, 8.07], [0.05, 1.24, 2.4], [0.43, 7.36, 3.08], [2.27, 0.53, 0.05], [7.25, 4.84, 2.43], [9.76, 8.25, 0.95], [9.4, 0.83, 8.0], [7.33, 7.34, 0.48]], "Si": [[8.91, 4.66, 2.4], [3.95, 5.39, 1.91], [8.57, 6.46, 8.24], [0.48, 6.06, 7.24], [4.9, 1.12, 4.7], [8.56, 8.54, 4.09], [6.86, 8.12, 1.85], [10.74, 8.61, 2.19], [4.35, 3.93, 7.97], [2.06, 7.01, 9.42], [6.16, 10.36, 9.66], [4.67, 7.31, 5.4], [1.84, 9.64, 7.99], [3.88, 8.08, 2.59], [6.79, 2.92, 6.11], [8.97, 6.98, 0.4], [3.02, 3.01, 3.12], [6.95, 10.64, 3.16], [8.19, 3.98, 9.38], [9.61, 1.58, 6.59], [10.36, 2.34, 1.23]], "Zr": [[3.48, 9.52, 10.47], [5.65, 6.68, 9.63], [3.92, 2.14, 0.26]]}}, "density": {"method": "The volume that VASP's r²SCAN+rVV10 gave after the learned potential's quench.", "known_error": "It was 4% from the measured density (root mean square) in 45 oxide glasses and dense films.", "g_per_cm3": 2.97}, "thermal_conductivity": {"method": "Calculated by the harmonic theory of Allen and Feldman, in r²SCAN+rVV10 without spin, by our plane-wave PAW DFT code. That relaxed the cell's atoms again at its volume, to 0.003 eV/Å, and found its force constants by perturbation theory, at 500 eV and Γ. They were interpolated to 4×4×4 wavevectors, with the long-ranged forces of the Born charges. A mode's diffusivity sums its couplings to the others by the heat flux, and we gave that sum's delta function a Gaussian's standard deviation of 1.5 meV, which is four spacings of the lower half of the modes. The modes have Bose–Einstein statistics, and the structure is frozen at every temperature. Anharmonicity, the long free paths of sound waves, any electrons' heat and a film's interfaces are left out.", "known_error": "It usually reads low, and it failed its check on films. For about 55 bulk oxide glasses at room temperature, it gave a median 0.8 of the measured value, and 0.65 to 1.1 for eight in ten. About a quarter of those were measured as diffusivities, which we multiplied by our own heat capacities. For 19 oxide and nitride films the median was 0.8 too, but that range was 0.5 to 1.6, and it predicted the changes between one laboratory's films no better than assuming none. In–Zn and In–Ga–Zn oxides read 0.45 to 0.75, and no oxide of Hf or Zr could be checked. Other temperatures are nearly unchecked, and the cold values can be much lower still, as Si₃N₄'s was at 100 K.", "at_300_k_w_per_m_k": 0.937, "along_x_y_and_z_at_300_k_w_per_m_k": [0.926, 0.986, 0.899], "by_temperature_w_per_m_k": {"100 K": 0.43, "150 K": 0.622, "200 K": 0.759, "250 K": 0.861, "300 K": 0.937, "400 K": 1.04, "500 K": 1.1, "600 K": 1.15}}, "dielectric_response": {"method": "Perturbation theory in r²SCAN+rVV10 by our DFT code, on a shifted 2×2×2 mesh, with the ions' part from the harmonic modes at Γ. One soft mode can dominate that part in a cell.", "known_error": "These weren't themselves checked against measurements. In 356 oxide cells both constants were a median 2% above those of a method in VASP, whose static constant erred by about 25% against measured oxides. That one was 1.6 to 1.8 times too high for five of nine films with much La or Zr, and only 0.4 to 0.6 of the four highest measured constants, those of Nb₂O₅, SrTa₂O₆, LaLuO₃ and a bismuth borate.", "electronic_dielectric_constant": 2.67, "static_dielectric_constant": 6.67, "mean_born_charges_e": {"Al": 2.8, "O": -1.74, "Si": 3.23, "Zr": 4.51}}, "run_times": ["r²SCAN+rVV10 relaxation, perturbation theory with a field and Allen–Feldman sums in our DFT code (102 atoms): 404 s on 16 vCPUs (AMD EPYC)."]}